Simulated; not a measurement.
{"material": "amorphous Fe₆₇P₁₈Si₁₀Ni₅", "nominal_atomic_percent": {"Fe": 67.0, "Ni": 5.0, "P": 18.0, "Si": 10.0}, "how_its_cells_were_made": "The learned potential PET-OMat-S 1.0 cooled 4 melts of about 100 atoms (starting temperature 1600 to 1900 K) at 17 to 20 K/ps, with its pressure corrected to DFT's, to 45% of their starting temperature, and then to 300 K in a few ps. VASP, in r²SCAN at one k-point, with collinear spin from a ferromagnetic start, then relaxed each glass's atoms and volume at 0 K. So fast a quench leaves more disorder than a real glass has, and the composition may really crystallise or unmix.", "cell": "Number 1 of 4. One cell's values scatter about the glass's.", "atoms_in_the_cell": {"Fe": 67, "Ni": 5, "P": 18, "Si": 10}, "structure": {"method": "A learned potential's quench, relaxed in r²SCAN by VASP.", "cubic_cell_side_angstrom": 10.532, "positions_angstrom": {"Fe": [[4.16, 1.48, 2.39], [4.16, 0.44, 8.81], [4.43, 3.85, 1.47], [8.12, 0.89, 6.71], [5.5, 2.84, 9.82], [2.1, 6.82, 6.58], [1.61, 7.06, 3.19], [8.37, 0.35, 1.15], [2.59, 5.41, 4.73], [9.52, 3.85, 7.26], [1.1, 4.35, 0.27], [0.7, 10.1, 0.68], [1.0, 0.43, 8.84], [7.92, 2.56, 0.07], [10.22, 9.53, 2.99], [6.08, 9.65, 7.69], [0.14, 5.45, 4.97], [3.77, 7.84, 2.44], [0.41, 0.51, 4.79], [8.17, 8.53, 7.31], [10.08, 6.92, 7.16], [6.99, 3.35, 5.99], [3.08, 4.26, 6.95], [7.45, 5.76, 7.25], [6.99, 0.76, 9.14], [10.12, 8.37, 9.4], [9.99, 5.59, 9.17], [6.8, 4.6, 1.44], [9.32, 4.52, 1.11], [5.81, 7.26, 1.2], [2.52, 9.26, 9.57], [7.55, 4.87, 9.57], [9.55, 7.12, 2.94], [1.32, 3.25, 5.4], [0.54, 8.13, 5.14], [2.78, 5.67, 1.43], [0.43, 3.21, 3.02], [3.26, 3.34, 3.74], [4.99, 1.72, 4.85], [6.06, 3.4, 3.52], [4.11, 10.03, 3.97], [5.49, 1.88, 7.28], [3.79, 8.44, 7.63], [0.25, 6.78, 0.79], [3.28, 4.49, 9.75], [3.38, 9.96, 1.15], [5.44, 4.46, 7.92], [8.18, 6.73, 0.66], [10.13, 9.97, 6.91], [6.62, 9.94, 5.19], [2.29, 9.67, 5.91], [5.93, 7.14, 8.61], [4.71, 5.66, 3.24], [2.65, 1.54, 10.45], [9.41, 1.65, 8.69], [8.29, 2.55, 2.53], [4.65, 6.38, 6.18], [1.68, 6.6, 9.26], [5.68, 7.89, 4.08], [3.91, 7.25, 10.21], [9.36, 2.75, 4.89], [7.7, 8.81, 2.82], [8.73, 4.79, 3.35], [1.22, 3.09, 8.52], [1.74, 0.99, 2.54], [5.55, 0.48, 0.43], [7.42, 8.93, 10.14]], "Ni": [[6.59, 5.54, 4.85], [2.67, 1.56, 6.82], [10.53, 1.94, 0.63], [8.36, 7.24, 5.09], [6.51, 0.7, 2.88]], "P": [[8.89, 10.12, 8.82], [9.01, 9.38, 4.94], [9.8, 3.48, 9.71], [3.57, 2.67, 8.5], [3.74, 6.13, 8.18], [2.14, 7.91, 0.87], [8.25, 7.02, 8.94], [8.57, 4.92, 5.55], [0.44, 5.34, 2.57], [6.18, 2.36, 1.47], [5.1, 9.09, 9.76], [10.01, 1.16, 2.69], [0.96, 4.99, 7.13], [7.34, 1.64, 4.63], [6.37, 7.72, 6.23], [2.72, 1.23, 4.6], [9.34, 8.67, 1.09], [2.31, 3.03, 1.65]], "Si": [[5.34, 5.38, 10.33], [1.27, 8.61, 7.73], [7.44, 2.93, 8.21], [0.17, 1.72, 6.82], [1.95, 9.35, 3.39], [4.83, 4.17, 5.43], [5.54, 9.4, 2.17], [4.42, 10.46, 6.33], [7.18, 6.47, 2.91], [3.38, 7.83, 4.84]]}}, "density": {"method": "The volume that VASP's r²SCAN gave after the learned potential's quench.", "known_error": "Against 31 measured amorphous metals it was 3% high on average, and its root-mean-square error in a change was 9%.", "g_per_cm3": 6.93}}